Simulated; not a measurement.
{"material": "amorphous Ga₀.₈Si₀.₂O₀.₉₇N₀.₄₂ on 4H-SiC", "family": "amorphous insulators on GaN and silicon carbide", "design": {"channel": "4H-SiC", "host": "Ga", "guest": "Si", "share": 0.2, "nitrogen": 0.3}, "what": "one periodic stack of amorphous Ga₀.₈Si₀.₂O₀.₉₇N₀.₄₂ and 4H-SiC(0001), with two interfaces", "formula": "Ga40C120H24N24O56Si130", "method": "Quenched from the melt with the learned potential PET-MAD, and partly relaxed in r²SCAN with the channel's inner planes held. The barriers use this stack's line-up, HSE06 edges for the channel, and dielectric-dependent PBE0 edges for the vibrating glass. The channel is two mirrored halves, whose backs are capped with hydrogen and face each other across a gap.", "check_against_measurements": {"summary": "Barriers for holes were compared with 18 photoemission values from three groups, mostly of simple oxides on GaN. A change of insulator within one group's values was 0.63 eV off, against 1.03 eV for predicting no change, but among the metal oxides alone it was hardly better than predicting no change. Barriers for electrons failed the same check (1.6 eV off, no better than no change), and oxynitrides, the interface's own dipole and the other properties are unchecked.", "properties": {"barrier for holes": {"bar": "missed, with an error in a change of 0.63 eV, where 0.5 was allowed and predicting no change gives 1.03", "least_change_taken_as_resolved": "0.65 eV"}}, "failed": {"barrier for electrons": "an error in a change of 1.63 eV, against a bar of 0.50 and 1.60 for predicting no change"}}, "known_limit": "Against 12 measured cases on GaN and SiC, ten of this method's conduction edges were within about 0.8 eV, as often high as low. MgO's was about 3 eV too low, and that of an oxide of Al and Ti 1.5 eV too high. So a change in the barrier for electrons between insulators was no better than predicting none.", "caveats": ["By our own rule, a cell is partly crystallised if its cations' strongest Bragg peak is over half a perfect crystal's. Glassy ones have 0.15 to 0.4 of it, and some lie between.", "The hybrid's gaps of these glasses can miss those of real films by about 2 eV either way. Silica's is 9.9 eV against a measured 8.9 (Afanas'ev and Stesmans, 2000), and MgO's barriers on GaN are 2.3 eV for holes and 0.1 for electrons, against a measured 1.2 and 2.8 (Supardan and colleagues, 2019)."], "quench_ps": 14.1, "partly_crystallised": false, "strongest_bragg_peak_of_the_cations": 0.212, "barriers_ev": {"electrons": -0.707, "holes": 1.574}, "r2scan_gap_at_one_k_point_ev": 2.081, "largest_force_left_ev_angstrom": 0.052, "structure_from_learned_potential": {"lattice_angstrom": [[9.228, 5.328, 0.0], [-9.228, 5.328, 0.0], [0.0, 0.0, 45.45]], "sites_fractional": [["Si", 0.0023, 0.5083, 0.6021], ["Si", 0.1698, 0.8409, 0.6031], ["Si", 0.0071, 0.0045, 0.6041], ["Si", 0.1629, 0.337, 0.6022], ["Si", 0.3325, 0.6695, 0.6032], ["Si", 0.3339, 0.1764, 0.6026], ["Si", 0.5009, 0.5018, 0.6026], ["Si", 0.6679, 0.8405, 0.603], ["Si", 0.4984, 0.003, 0.603], ["Si", 0.6693, 0.3337, 0.6028], ["Si", 0.8293, 0.6644, 0.6052], ["Si", 0.8323, 0.1674, 0.6046], ["C", 0.169, 0.6739, 0.5893], ["C", 0.3333, 0.0073, 0.5893], ["C", 0.1659, 0.1714, 0.5886], ["C", 0.3329, 0.5014, 0.5891], ["C", 0.5, 0.8361, 0.589], ["C", 0.5026, 0.3371, 0.5889], ["C", 0.6666, 0.6709, 0.59], ["C", 0.8378, 0.0034, 0.5906], ["C", 0.6673, 0.1667, 0.5892], ["C", 0.8339, 0.5032, 0.589], ["C", 0.9984, 0.8335, 0.5906], ["C", 0.9972, 0.3368, 0.5895], ["Si", 0.1672, 0.6683, 0.5476], ["Si", 0.3333, 0.0014, 0.5477], ["Si", 0.1663, 0.1674, 0.5474], ["Si", 0.3335, 0.5001, 0.5476], ["Si", 0.5, 0.8336, 0.5477], ["Si", 0.5004, 0.3338, 0.5475], ["Si", 0.6667, 0.6674, 0.548], ["Si", 0.8342, 0.0006, 0.5482], ["Si", 0.667, 0.1666, 0.5479], ["Si", 0.8334, 0.5007, 0.5477], ["Si", 0.9991, 0.8328, 0.5483], ["Si", 0.999, 0.3336, 0.5478], ["C", 0.1667, 0.5, 0.5338], ["C", 0.3333, 0.8333, 0.5338], ["C", 0.1667, 1.0, 0.5338], ["C", 0.3333, 0.3333, 0.5338], ["C", 0.5, 0.6667, 0.5338], ["C", 0.5, 0.1667, 0.5338], ["C", 0.6667, 0.5, 0.5338], ["C", 0.8333, 0.8333, 0.5338], ["C", 0.6667, 1.0, 0.5338], ["C", 0.8333, 0.3333, 0.5338], ["C", 0.0, 0.6667, 0.5338], ["C", 0.0, 0.1667, 0.5338], ["Si", 0.1667, 0.5, 0.4922], ["Si", 0.3333, 0.8333, 0.4922], ["Si", 0.1667, 1.0, 0.4922], ["Si", 0.3333, 0.3333, 0.4922], ["Si", 0.5, 0.6667, 0.4922], ["Si", 0.5, 0.1667, 0.4922], ["Si", 0.6667, 0.5, 0.4922], ["Si", 0.8333, 0.8333, 0.4922], ["Si", 0.6667, 1.0, 0.4922], ["Si", 0.8333, 0.3333, 0.4922], ["Si", 0.0, 0.6667, 0.4922], ["Si", 0.0, 0.1667, 0.4922], ["C", 0.1667, 0.6667, 0.4783], ["C", 0.3333, 0.0, 0.4783], ["C", 0.1667, 0.1667, 0.4783], ["C", 0.3333, 0.5, 0.4783], ["C", 0.5, 0.8333, 0.4783], ["C", 0.5, 0.3333, 0.4783], ["C", 0.6667, 0.6667, 0.4783], ["C", 0.8333, 0.0, 0.4783], ["C", 0.6667, 0.1667, 0.4783], ["C", 0.8333, 0.5, 0.4783], ["C", 0.0, 0.8333, 0.4783], ["C", 0.0, 0.3333, 0.4783], ["Si", 0.1667, 0.6667, 0.4367], ["Si", 0.3333, 0.0, 0.4367], ["Si", 0.1667, 0.1667, 0.4367], ["Si", 0.3333, 0.5, 0.4367], ["Si", 0.5, 0.8333, 0.4367], ["Si", 0.5, 0.3333, 0.4367], ["Si", 0.6667, 0.6667, 0.4367], ["Si", 0.8333, 0.0, 0.4367], ["Si", 0.6667, 0.1667, 0.4367], ["Si", 0.8333, 0.5, 0.4367], ["Si", 0.0, 0.8333, 0.4367], ["Si", 0.0, 0.3333, 0.4367], ["C", 1.0, 0.5, 0.423], ["C", 0.1667, 0.8333, 0.423], ["C", 0.0, 0.0, 0.423], ["C", 0.1667, 0.3333, 0.423], ["C", 0.3333, 0.6667, 0.423], ["C", 0.3333, 0.1667, 0.423], ["C", 0.5, 0.5, 0.423], ["C", 0.6667, 0.8333, 0.423], ["C", 0.5, 1.0, 0.423], ["C", 0.6667, 0.3333, 0.423], ["C", 0.8333, 0.6667, 0.423], ["C", 0.8333, 0.1667, 0.423], ["Si", 1.0, 0.5, 0.3814], ["Si", 0.1667, 0.8333, 0.3814], ["Si", 0.0, 0.0, 0.3814], ["Si", 0.1667, 0.3333, 0.3814], ["Si", 0.3333, 0.6667, 0.3814], ["Si", 0.3333, 0.1667, 0.3814], ["Si", 0.5, 0.5, 0.3814], ["Si", 0.6667, 0.8333, 0.3814], ["Si", 0.5, 1.0, 0.3814], ["Si", 0.6667, 0.3333, 0.3814], ["Si", 0.8333, 0.6667, 0.3814], ["Si", 0.8333, 0.1667, 0.3814], ["C", 0.1667, 0.6667, 0.3675], ["C", 0.3333, 0.0, 0.3675], ["C", 0.1667, 0.1667, 0.3675], ["C", 0.3333, 0.5, 0.3675], ["C", 0.5, 0.8333, 0.3675], ["C", 0.5, 0.3333, 0.3675], ["C", 0.6667, 0.6667, 0.3675], ["C", 0.8333, 0.0, 0.3675], ["C", 0.6667, 0.1667, 0.3675], ["C", 0.8333, 0.5, 0.3675], ["C", 0.0, 0.8333, 0.3675], ["C", 0.0, 0.3333, 0.3675], ["H", 0.1667, 0.6667, 0.3439], ["H", 0.3333, 0.0, 0.3439], ["H", 0.1667, 0.1667, 0.3439], ["H", 0.3333, 0.5, 0.3439], ["H", 0.5, 0.8333, 0.3439], ["H", 0.5, 0.3333, 0.3439], ["H", 0.6667, 0.6667, 0.3439], ["H", 0.8333, 0.0, 0.3439], ["H", 0.6667, 0.1667, 0.3439], ["H", 0.8333, 0.5, 0.3439], ["H", 0.0, 0.8333, 0.3439], ["H", 0.0, 0.3333, 0.3439], ["Si", 0.0002, 0.4989, 0.9996], ["Si", 0.1659, 0.83, 0.9971], ["Si", 0.0035, 0.0096, 0.9994], ["Si", 0.1711, 0.3387, 0.9991], ["Si", 0.3365, 0.6708, 0.0009], ["Si", 0.3277, 0.1589, 0.9997], ["Si", 0.4959, 0.4929, 0.9993], ["Si", 0.6648, 0.833, 0.0014], ["Si", 0.5002, 0.0009, 0.0017], ["Si", 0.666, 0.3307, 0.0008], ["Si", 0.8344, 0.6696, 0.9972], ["Si", 0.8294, 0.165, 0.9998], ["C", 0.1666, 0.6663, 0.0135], ["C", 0.3303, 0.9958, 0.0135], ["C", 0.1695, 0.1723, 0.0137], ["C", 0.3349, 0.5019, 0.0138], ["C", 0.5, 0.8346, 0.0148], ["C", 0.4969, 0.3283, 0.0132], ["C", 0.6644, 0.6625, 0.0126], ["C", 0.8331, 0.0006, 0.0138], ["C", 0.6669, 0.1667, 0.0156], ["C", 0.8333, 0.5019, 0.0123], ["C", 0.0009, 0.8363, 0.0119], ["C", 0.0005, 0.331, 0.0126], ["Si", 0.1665, 0.667, 0.0551], ["Si", 0.3322, 0.999, 0.0552], ["Si", 0.1672, 0.168, 0.0553], ["Si", 0.3335, 0.5001, 0.0554], ["Si", 0.4998, 0.8335, 0.056], ["Si", 0.4993, 0.3322, 0.0552], ["Si", 0.6665, 0.6655, 0.0548], ["Si", 0.8336, 0.0003, 0.0553], ["Si", 0.6669, 0.1667, 0.0561], ["Si", 0.8336, 0.501, 0.0547], ["Si", 0.0002, 0.8336, 0.0543], ["Si", 0.0003, 0.3326, 0.0549], ["C", 0.1667, 0.5, 0.0691], ["C", 0.3333, 0.8333, 0.0691], ["C", 0.1667, 1.0, 0.0691], ["C", 0.3333, 0.3333, 0.0691], ["C", 0.5, 0.6667, 0.0691], ["C", 0.5, 0.1667, 0.0691], ["C", 0.6667, 0.5, 0.0691], ["C", 0.8333, 0.8333, 0.0691], ["C", 0.6667, 1.0, 0.0691], ["C", 0.8333, 0.3333, 0.0691], ["C", 0.0, 0.6667, 0.0691], ["C", 0.0, 0.1667, 0.0691], ["Si", 0.1667, 0.5, 0.1108], ["Si", 0.3333, 0.8333, 0.1108], ["Si", 0.1667, 1.0, 0.1108], ["Si", 0.3333, 0.3333, 0.1108], ["Si", 0.5, 0.6667, 0.1108], ["Si", 0.5, 0.1667, 0.1108], ["Si", 0.6667, 0.5, 0.1108], ["Si", 0.8333, 0.8333, 0.1108], ["Si", 0.6667, 1.0, 0.1108], ["Si", 0.8333, 0.3333, 0.1108], ["Si", 0.0, 0.6667, 0.1108], ["Si", 0.0, 0.1667, 0.1108], ["C", 0.1667, 0.6667, 0.1247], ["C", 0.3333, 0.0, 0.1247], ["C", 0.1667, 0.1667, 0.1247], ["C", 0.3333, 0.5, 0.1247], ["C", 0.5, 0.8333, 0.1247], ["C", 0.5, 0.3333, 0.1247], ["C", 0.6667, 0.6667, 0.1247], ["C", 0.8333, 0.0, 0.1247], ["C", 0.6667, 0.1667, 0.1247], ["C", 0.8333, 0.5, 0.1247], ["C", 0.0, 0.8333, 0.1247], ["C", 0.0, 0.3333, 0.1247], ["Si", 0.1667, 0.6667, 0.1662], ["Si", 0.3333, 0.0, 0.1662], ["Si", 0.1667, 0.1667, 0.1662], ["Si", 0.3333, 0.5, 0.1662], ["Si", 0.5, 0.8333, 0.1662], ["Si", 0.5, 0.3333, 0.1662], ["Si", 0.6667, 0.6667, 0.1662], ["Si", 0.8333, 0.0, 0.1662], ["Si", 0.6667, 0.1667, 0.1662], ["Si", 0.8333, 0.5, 0.1662], ["Si", 0.0, 0.8333, 0.1662], ["Si", 0.0, 0.3333, 0.1662], ["C", 1.0, 0.5, 0.1799], ["C", 0.1667, 0.8333, 0.1799], ["C", 0.0, 0.0, 0.1799], ["C", 0.1667, 0.3333, 0.1799], ["C", 0.3333, 0.6667, 0.1799], ["C", 0.3333, 0.1667, 0.1799], ["C", 0.5, 0.5, 0.1799], ["C", 0.6667, 0.8333, 0.1799], ["C", 0.5, 1.0, 0.1799], ["C", 0.6667, 0.3333, 0.1799], ["C", 0.8333, 0.6667, 0.1799], ["C", 0.8333, 0.1667, 0.1799], ["Si", 1.0, 0.5, 0.2216], ["Si", 0.1667, 0.8333, 0.2216], ["Si", 0.0, 0.0, 0.2216], ["Si", 0.1667, 0.3333, 0.2216], ["Si", 0.3333, 0.6667, 0.2216], ["Si", 0.3333, 0.1667, 0.2216], ["Si", 0.5, 0.5, 0.2216], ["Si", 0.6667, 0.8333, 0.2216], ["Si", 0.5, 1.0, 0.2216], ["Si", 0.6667, 0.3333, 0.2216], ["Si", 0.8333, 0.6667, 0.2216], ["Si", 0.8333, 0.1667, 0.2216], ["C", 0.1667, 0.6667, 0.2355], ["C", 0.3333, 0.0, 0.2355], ["C", 0.1667, 0.1667, 0.2355], ["C", 0.3333, 0.5, 0.2355], ["C", 0.5, 0.8333, 0.2355], ["C", 0.5, 0.3333, 0.2355], ["C", 0.6667, 0.6667, 0.2355], ["C", 0.8333, 0.0, 0.2355], ["C", 0.6667, 0.1667, 0.2355], ["C", 0.8333, 0.5, 0.2355], ["C", 0.0, 0.8333, 0.2355], ["C", 0.0, 0.3333, 0.2355], ["H", 0.1667, 0.6667, 0.259], ["H", 0.3333, 0.0, 0.259], ["H", 0.1667, 0.1667, 0.259], ["H", 0.3333, 0.5, 0.259], ["H", 0.5, 0.8333, 0.259], ["H", 0.5, 0.3333, 0.259], ["H", 0.6667, 0.6667, 0.259], ["H", 0.8333, 0.0, 0.259], ["H", 0.6667, 0.1667, 0.259], ["H", 0.8333, 0.5, 0.259], ["H", 0.0, 0.8333, 0.259], ["H", 0.0, 0.3333, 0.259], ["Si", 0.3331, 0.2392, 0.8785], ["Si", 0.1854, 0.7635, 0.766], ["N", 0.6036, 0.1511, 0.794], ["O", 0.0359, 0.8729, 0.6857], ["O", 0.5455, 0.8209, 0.8], ["O", 0.328, 0.602, 0.7374], ["Ga", 0.4294, 0.8123, 0.7259], ["O", 0.7143, 0.4785, 0.7762], ["N", 0.8103, 0.3387, 0.871], ["O", 0.4756, 0.466, 0.9631], ["Ga", 0.2262, 0.426, 0.8516], ["N", 0.979, 0.8592, 0.8448], ["N", 0.8311, 0.633, 0.7099], ["O", 0.6726, 0.335, 0.6382], ["O", 0.5997, 0.043, 0.8557], ["O", 0.837, 0.6845, 0.9608], ["N", 0.336, 0.6669, 0.6404], ["Si", 0.1648, 0.0872, 0.9397], ["O", 0.8013, 0.1636, 0.9638], ["Ga", 0.7676, 0.3287, 0.7787], ["N", 0.3769, 0.3865, 0.8567], ["N", 0.5146, 0.8447, 0.904], ["O", 0.1554, 0.3401, 0.6393], ["Si", 0.8869, 0.8118, 0.7034], ["Ga", 0.1416, 0.798, 0.9209], ["O", 0.3012, 0.9234, 0.8295], ["N", 0.2061, 0.6591, 0.7907], ["Ga", 0.23, 0.7253, 0.8289], ["O", 0.7808, 0.5733, 0.8315], ["Ga", 0.9875, 0.1925, 0.79], ["O", 0.349, 0.8952, 0.7544], ["Ga", 0.6852, 0.8672, 0.8861], ["O", 0.9392, 0.3517, 0.7927], ["N", 0.067, 0.9317, 0.9171], ["Ga", 0.6711, 0.4887, 0.7305], ["Si", 0.4065, 0.5314, 0.7182], ["O", 0.489, 0.6514, 0.6934], ["N", 0.7797, 0.7617, 0.7893], ["O", 0.677, 0.7859, 0.8496], ["O", 0.3001, 0.1369, 0.9638], ["Ga", 0.424, 0.9733, 0.6745], ["O", 0.3737, 0.5429, 0.9202], ["Si", 0.6544, 0.1616, 0.952], ["N", 0.8404, 0.1675, 0.6424], ["O", 0.3464, 0.6757, 0.9644], ["O", 0.1891, 0.3608, 0.8095], ["Ga", 0.7958, 0.9905, 0.73], ["N", 0.2901, 0.352, 0.7013], ["Ga", 0.8341, 0.1798, 0.8612], ["Ga", 0.1435, 0.4717, 0.7816], ["Ga", 0.6627, 0.4765, 0.6593], ["N", 0.3243, 0.6403, 0.8505], ["O", 0.8112, 0.6457, 0.6409], ["Ga", 0.5282, 0.7351, 0.9363], ["O", 0.6649, 0.8377, 0.9658], ["N", 0.0123, 0.0384, 0.9622], ["Ga", 0.582, 0.7078, 0.7714], ["N", 0.2706, 0.2432, 0.9161], ["Ga", 0.8704, 0.8669, 0.9435], ["O", 0.1077, 0.3194, 0.7555], ["Ga", 0.0154, 0.9772, 0.8804], ["Ga", 0.6704, 0.0185, 0.7969], ["Ga", 0.1981, 0.6284, 0.6686], ["Ga", 0.9497, 0.5431, 0.7149], ["Ga", 0.7364, 0.6035, 0.9142], ["O", 0.0086, 0.4948, 0.9642], ["N", 0.5226, 0.549, 0.8039], ["Ga", 0.8411, 0.8978, 0.8247], ["O", 0.6604, 0.3076, 0.965], ["Ga", 0.9953, 0.481, 0.8807], ["O", 0.7873, 0.3619, 0.7353], ["Ga", 0.6459, 0.3113, 0.8891], ["Ga", 0.6353, 0.2161, 0.7113], ["Ga", 0.9637, 0.8785, 0.7719], ["Ga", 0.0827, 0.316, 0.7155], ["Ga", 0.4822, 0.1108, 0.8345], ["O", 0.2958, 0.0548, 0.683], ["N", 0.3522, 0.1644, 0.8054], ["O", 0.2904, 0.8778, 0.8927], ["N", 0.0546, 0.4617, 0.6925], ["Si", 0.1462, 0.9703, 0.6601], ["O", 0.8851, 0.6421, 0.8876], ["O", 0.4965, 0.005, 0.6382], ["O", 0.9077, 0.1518, 0.7049], ["N", 0.5985, 0.032, 0.6978], ["Si", 0.702, 0.584, 0.8018], ["O", 0.319, 0.19, 0.6386], ["Ga", 0.5, 0.6824, 0.8313], ["O", 0.0875, 0.6661, 0.7395], ["O", 0.0475, 0.6363, 0.8487], ["Si", 0.9199, 0.6786, 0.8528], ["O", 0.1171, 0.8567, 0.781], ["O", 0.1722, 0.8238, 0.9616], ["O", 0.78, 0.8742, 0.692], ["O", 0.9295, 0.9123, 0.7345], ["O", 0.1969, 0.3673, 0.9611], ["O", 0.1832, 0.111, 0.8615], ["O", 0.3097, 0.7936, 0.6928], ["O", 0.1807, 0.8617, 0.6399], ["Ga", 0.5061, 0.6773, 0.6544], ["Si", 0.3433, 0.3983, 0.9382], ["Ga", 0.9723, 0.3428, 0.6578], ["O", 0.6299, 0.1559, 0.9171], ["Ga", 0.3184, 0.3514, 0.657], ["N", 0.5861, 0.3605, 0.6954], ["O", 0.8682, 0.0358, 0.8814], ["O", 0.0299, 0.0391, 0.7977], ["O", 0.6045, 0.8392, 0.7416], ["N", 0.1372, 0.6089, 0.9091], ["Ga", 0.1733, 0.5392, 0.9443], ["Ga", 0.4887, 0.0114, 0.8917], ["Ga", 0.3757, 0.3496, 0.8147], ["O", 0.836, 0.0806, 0.8236], ["O", 0.5281, 0.5341, 0.7413], ["O", 0.5153, 0.0166, 0.9657], ["N", 0.4594, 0.1809, 0.8732], ["O", 0.0506, 0.3448, 0.8678], ["N", 0.7175, 0.7641, 0.9164], ["N", 0.5008, 0.5002, 0.6417], ["Ga", 0.4221, 0.0939, 0.7735], ["O", 0.0402, 0.01, 0.6402], ["O", 0.6029, 0.422, 0.9122], ["Ga", 0.3838, 0.2325, 0.7056], ["O", 0.663, 0.8489, 0.64], ["Ga", 0.7494, 0.0203, 0.6706], ["Ga", 0.3252, 0.7137, 0.8893], ["Ga", 0.1747, 0.0059, 0.8237], ["O", 0.4634, 0.1814, 0.7369], ["O", 0.8161, 0.0716, 0.7672], ["O", 0.0183, 0.5174, 0.6385]]}, "structure_after_r2scan": {"lattice_angstrom": [[9.228, 5.328, 0.0], [-9.228, 5.328, 0.0], [0.0, 0.0, 45.45]], "sites_fractional": [["Si", 0.0021, 0.5066, 0.6022], ["Si", 0.1689, 0.838, 0.6029], ["Si", 0.0076, 0.0023, 0.6042], ["Si", 0.1631, 0.3351, 0.602], ["Si", 0.3328, 0.6678, 0.6033], ["Si", 0.3344, 0.1747, 0.6026], ["Si", 0.5009, 0.4998, 0.6025], ["Si", 0.6679, 0.8387, 0.6031], ["Si", 0.498, 0.0013, 0.603], ["Si", 0.6694, 0.3319, 0.6027], ["Si", 0.829, 0.6627, 0.6052], ["Si", 0.8321, 0.1652, 0.6045], ["C", 0.1688, 0.6718, 0.5893], ["C", 0.3328, 0.005, 0.5894], ["C", 0.1659, 0.1698, 0.5888], ["C", 0.3328, 0.4999, 0.5892], ["C", 0.5, 0.8349, 0.5891], ["C", 0.5031, 0.3355, 0.5888], ["C", 0.6665, 0.6696, 0.59], ["C", 0.838, 0.0014, 0.5907], ["C", 0.6669, 0.1649, 0.5893], ["C", 0.8342, 0.5017, 0.5891], ["C", 0.9983, 0.8317, 0.5906], ["C", 0.9974, 0.3354, 0.5896], ["Si", 0.1672, 0.6679, 0.5476], ["Si", 0.3333, 0.0011, 0.5477], ["Si", 0.1662, 0.167, 0.5474], ["Si", 0.3335, 0.4999, 0.5476], ["Si", 0.4999, 0.8334, 0.5477], ["Si", 0.5005, 0.3336, 0.5475], ["Si", 0.6666, 0.6671, 0.548], ["Si", 0.8343, 0.0001, 0.5482], ["Si", 0.6669, 0.1662, 0.5478], ["Si", 0.8336, 0.5005, 0.5477], ["Si", 0.999, 0.8324, 0.5482], ["Si", 0.9988, 0.3332, 0.5477], ["C", 0.1667, 0.5, 0.5338], ["C", 0.3333, 0.8333, 0.5338], ["C", 0.1667, 1.0, 0.5338], ["C", 0.3333, 0.3333, 0.5338], ["C", 0.5, 0.6667, 0.5338], ["C", 0.5, 0.1667, 0.5338], ["C", 0.6667, 0.5, 0.5338], ["C", 0.8333, 0.8333, 0.5338], ["C", 0.6667, 1.0, 0.5338], ["C", 0.8333, 0.3333, 0.5338], ["C", 0.0, 0.6667, 0.5338], ["C", 0.0, 0.1667, 0.5338], ["Si", 0.1667, 0.5, 0.4922], ["Si", 0.3333, 0.8333, 0.4922], ["Si", 0.1667, 1.0, 0.4922], ["Si", 0.3333, 0.3333, 0.4922], ["Si", 0.5, 0.6667, 0.4922], ["Si", 0.5, 0.1667, 0.4922], ["Si", 0.6667, 0.5, 0.4922], ["Si", 0.8333, 0.8333, 0.4922], ["Si", 0.6667, 1.0, 0.4922], ["Si", 0.8333, 0.3333, 0.4922], ["Si", 0.0, 0.6667, 0.4922], ["Si", 0.0, 0.1667, 0.4922], ["C", 0.1667, 0.6667, 0.4783], ["C", 0.3333, 0.0, 0.4783], ["C", 0.1667, 0.1667, 0.4783], ["C", 0.3333, 0.5, 0.4783], ["C", 0.5, 0.8333, 0.4783], ["C", 0.5, 0.3333, 0.4783], ["C", 0.6667, 0.6667, 0.4783], ["C", 0.8333, 0.0, 0.4783], ["C", 0.6667, 0.1667, 0.4783], ["C", 0.8333, 0.5, 0.4783], ["C", 0.0, 0.8333, 0.4783], ["C", 0.0, 0.3333, 0.4783], ["Si", 0.1667, 0.6667, 0.4367], ["Si", 0.3333, 0.0, 0.4367], ["Si", 0.1667, 0.1667, 0.4367], ["Si", 0.3333, 0.5, 0.4367], ["Si", 0.5, 0.8333, 0.4367], ["Si", 0.5, 0.3333, 0.4367], ["Si", 0.6667, 0.6667, 0.4367], ["Si", 0.8333, 0.0, 0.4367], ["Si", 0.6667, 0.1667, 0.4367], ["Si", 0.8333, 0.5, 0.4367], ["Si", 0.0, 0.8333, 0.4367], ["Si", 0.0, 0.3333, 0.4367], ["C", 1.0, 0.5, 0.423], ["C", 0.1667, 0.8333, 0.423], ["C", 0.0, 0.0, 0.423], ["C", 0.1667, 0.3333, 0.423], ["C", 0.3333, 0.6667, 0.423], ["C", 0.3333, 0.1667, 0.423], ["C", 0.5, 0.5, 0.423], ["C", 0.6667, 0.8333, 0.423], ["C", 0.5, 1.0, 0.423], ["C", 0.6667, 0.3333, 0.423], ["C", 0.8333, 0.6667, 0.423], ["C", 0.8333, 0.1667, 0.423], ["Si", 1.0, 0.5, 0.3814], ["Si", 0.1667, 0.8333, 0.3814], ["Si", 0.0, 0.0, 0.3814], ["Si", 0.1667, 0.3333, 0.3814], ["Si", 0.3333, 0.6667, 0.3814], ["Si", 0.3333, 0.1667, 0.3814], ["Si", 0.5, 0.5, 0.3814], ["Si", 0.6667, 0.8333, 0.3814], ["Si", 0.5, 1.0, 0.3814], ["Si", 0.6667, 0.3333, 0.3814], ["Si", 0.8333, 0.6667, 0.3814], ["Si", 0.8333, 0.1667, 0.3814], ["C", 0.1667, 0.6667, 0.3675], ["C", 0.3333, 0.0, 0.3675], ["C", 0.1667, 0.1667, 0.3675], ["C", 0.3333, 0.5, 0.3675], ["C", 0.5, 0.8333, 0.3675], ["C", 0.5, 0.3333, 0.3675], ["C", 0.6667, 0.6667, 0.3675], ["C", 0.8333, 0.0, 0.3675], ["C", 0.6667, 0.1667, 0.3675], ["C", 0.8333, 0.5, 0.3675], ["C", 0.0, 0.8333, 0.3675], ["C", 0.0, 0.3333, 0.3675], ["H", 0.1667, 0.6667, 0.3439], ["H", 0.3333, 0.0, 0.3439], ["H", 0.1667, 0.1667, 0.3439], ["H", 0.3333, 0.5, 0.3439], ["H", 0.5, 0.8333, 0.3439], ["H", 0.5, 0.3333, 0.3439], ["H", 0.6667, 0.6667, 0.3439], ["H", 0.8333, 0.0, 0.3439], ["H", 0.6667, 0.1667, 0.3439], ["H", 0.8333, 0.5, 0.3439], ["H", 0.0, 0.8333, 0.3439], ["H", 0.0, 0.3333, 0.3439], ["Si", 0.0, 0.4971, 0.9996], ["Si", 0.1659, 0.828, 0.9973], ["Si", 0.0028, 0.0073, 0.9994], ["Si", 0.1705, 0.3361, 0.9994], ["Si", 0.3362, 0.6689, 0.0008], ["Si", 0.3273, 0.1572, 0.9999], ["Si", 0.4955, 0.4913, 0.9995], ["Si", 0.6648, 0.8317, 0.0013], ["Si", 0.4996, 0.9991, 0.0017], ["Si", 0.6654, 0.3287, 0.0007], ["Si", 0.8334, 0.6665, 0.9974], ["Si", 0.8292, 0.1634, 0.9999], ["C", 0.1664, 0.6645, 0.0135], ["C", 0.3302, 0.9943, 0.0136], ["C", 0.169, 0.1702, 0.0138], ["C", 0.3344, 0.5002, 0.0138], ["C", 0.4999, 0.8331, 0.0146], ["C", 0.4968, 0.3269, 0.0131], ["C", 0.6641, 0.6612, 0.0125], ["C", 0.8328, 0.999, 0.0137], ["C", 0.6665, 0.1652, 0.0156], ["C", 0.8328, 0.4997, 0.0123], ["C", 0.0004, 0.8341, 0.0118], ["C", 0.0001, 0.3295, 0.0127], ["Si", 0.1666, 0.6667, 0.055], ["Si", 0.3322, 0.9986, 0.0552], ["Si", 0.167, 0.1676, 0.0553], ["Si", 0.3334, 0.4998, 0.0554], ["Si", 0.4997, 0.8332, 0.0558], ["Si", 0.4991, 0.3318, 0.0551], ["Si", 0.6663, 0.6651, 0.0548], ["Si", 0.8334, 0.0, 0.0553], ["Si", 0.6667, 0.1664, 0.0561], ["Si", 0.8334, 0.5006, 0.0547], ["Si", 0.0, 0.8332, 0.0542], ["Si", 0.0002, 0.3323, 0.0549], ["C", 0.1667, 0.5, 0.0691], ["C", 0.3333, 0.8333, 0.0691], ["C", 0.1667, 1.0, 0.0691], ["C", 0.3333, 0.3333, 0.0691], ["C", 0.5, 0.6667, 0.0691], ["C", 0.5, 0.1667, 0.0691], ["C", 0.6667, 0.5, 0.0691], ["C", 0.8333, 0.8333, 0.0691], ["C", 0.6667, 1.0, 0.0691], ["C", 0.8333, 0.3333, 0.0691], ["C", 0.0, 0.6667, 0.0691], ["C", 0.0, 0.1667, 0.0691], ["Si", 0.1667, 0.5, 0.1108], ["Si", 0.3333, 0.8333, 0.1108], ["Si", 0.1667, 1.0, 0.1108], ["Si", 0.3333, 0.3333, 0.1108], ["Si", 0.5, 0.6667, 0.1108], ["Si", 0.5, 0.1667, 0.1108], ["Si", 0.6667, 0.5, 0.1108], ["Si", 0.8333, 0.8333, 0.1108], ["Si", 0.6667, 1.0, 0.1108], ["Si", 0.8333, 0.3333, 0.1108], ["Si", 0.0, 0.6667, 0.1108], ["Si", 0.0, 0.1667, 0.1108], ["C", 0.1667, 0.6667, 0.1247], ["C", 0.3333, 0.0, 0.1247], ["C", 0.1667, 0.1667, 0.1247], ["C", 0.3333, 0.5, 0.1247], ["C", 0.5, 0.8333, 0.1247], ["C", 0.5, 0.3333, 0.1247], ["C", 0.6667, 0.6667, 0.1247], ["C", 0.8333, 0.0, 0.1247], ["C", 0.6667, 0.1667, 0.1247], ["C", 0.8333, 0.5, 0.1247], ["C", 0.0, 0.8333, 0.1247], ["C", 0.0, 0.3333, 0.1247], ["Si", 0.1667, 0.6667, 0.1662], ["Si", 0.3333, 0.0, 0.1662], ["Si", 0.1667, 0.1667, 0.1662], ["Si", 0.3333, 0.5, 0.1662], ["Si", 0.5, 0.8333, 0.1662], ["Si", 0.5, 0.3333, 0.1662], ["Si", 0.6667, 0.6667, 0.1662], ["Si", 0.8333, 0.0, 0.1662], ["Si", 0.6667, 0.1667, 0.1662], ["Si", 0.8333, 0.5, 0.1662], ["Si", 0.0, 0.8333, 0.1662], ["Si", 0.0, 0.3333, 0.1662], ["C", 1.0, 0.5, 0.1799], ["C", 0.1667, 0.8333, 0.1799], ["C", 0.0, 0.0, 0.1799], ["C", 0.1667, 0.3333, 0.1799], ["C", 0.3333, 0.6667, 0.1799], ["C", 0.3333, 0.1667, 0.1799], ["C", 0.5, 0.5, 0.1799], ["C", 0.6667, 0.8333, 0.1799], ["C", 0.5, 1.0, 0.1799], ["C", 0.6667, 0.3333, 0.1799], ["C", 0.8333, 0.6667, 0.1799], ["C", 0.8333, 0.1667, 0.1799], ["Si", 1.0, 0.5, 0.2216], ["Si", 0.1667, 0.8333, 0.2216], ["Si", 0.0, 0.0, 0.2216], ["Si", 0.1667, 0.3333, 0.2216], ["Si", 0.3333, 0.6667, 0.2216], ["Si", 0.3333, 0.1667, 0.2216], ["Si", 0.5, 0.5, 0.2216], ["Si", 0.6667, 0.8333, 0.2216], ["Si", 0.5, 1.0, 0.2216], ["Si", 0.6667, 0.3333, 0.2216], ["Si", 0.8333, 0.6667, 0.2216], ["Si", 0.8333, 0.1667, 0.2216], ["C", 0.1667, 0.6667, 0.2355], ["C", 0.3333, 0.0, 0.2355], ["C", 0.1667, 0.1667, 0.2355], ["C", 0.3333, 0.5, 0.2355], ["C", 0.5, 0.8333, 0.2355], ["C", 0.5, 0.3333, 0.2355], ["C", 0.6667, 0.6667, 0.2355], ["C", 0.8333, 0.0, 0.2355], ["C", 0.6667, 0.1667, 0.2355], ["C", 0.8333, 0.5, 0.2355], ["C", 0.0, 0.8333, 0.2355], ["C", 0.0, 0.3333, 0.2355], ["H", 0.1667, 0.6667, 0.259], ["H", 0.3333, 0.0, 0.259], ["H", 0.1667, 0.1667, 0.259], ["H", 0.3333, 0.5, 0.259], ["H", 0.5, 0.8333, 0.259], ["H", 0.5, 0.3333, 0.259], ["H", 0.6667, 0.6667, 0.259], ["H", 0.8333, 0.0, 0.259], ["H", 0.6667, 0.1667, 0.259], ["H", 0.8333, 0.5, 0.259], ["H", 0.0, 0.8333, 0.259], ["H", 0.0, 0.3333, 0.259], ["Si", 0.3331, 0.2326, 0.8786], ["Si", 0.1828, 0.7535, 0.7664], ["N", 0.6026, 0.1422, 0.7937], ["O", 0.0351, 0.8667, 0.6863], ["O", 0.5443, 0.8115, 0.8002], ["O", 0.3239, 0.5879, 0.7377], ["Ga", 0.4197, 0.7941, 0.727], ["O", 0.7135, 0.4688, 0.777], ["N", 0.8107, 0.3318, 0.8716], ["O", 0.4752, 0.4642, 0.9631], ["Ga", 0.2248, 0.4185, 0.8513], ["N", 0.979, 0.8513, 0.8451], ["N", 0.8312, 0.6252, 0.7099], ["O", 0.6749, 0.3329, 0.6382], ["O", 0.5996, 0.0375, 0.8552], ["O", 0.8349, 0.679, 0.9606], ["N", 0.3381, 0.6657, 0.6407], ["Si", 0.1641, 0.083, 0.9398], ["O", 0.8014, 0.1608, 0.9639], ["Ga", 0.7652, 0.3191, 0.7785], ["N", 0.3745, 0.3778, 0.8565], ["N", 0.5164, 0.8384, 0.9037], ["O", 0.1563, 0.3387, 0.6393], ["Si", 0.8847, 0.8038, 0.7036], ["Ga", 0.1444, 0.7948, 0.921], ["O", 0.3004, 0.9152, 0.8296], ["N", 0.2027, 0.6487, 0.7911], ["Ga", 0.2292, 0.717, 0.8292], ["O", 0.7804, 0.5666, 0.8322], ["Ga", 0.984, 0.1818, 0.7895], ["O", 0.3465, 0.8842, 0.7547], ["Ga", 0.6861, 0.8579, 0.8862], ["O", 0.9365, 0.3413, 0.7924], ["N", 0.069, 0.9277, 0.9172], ["Ga", 0.6697, 0.48, 0.7299], ["Si", 0.4044, 0.5202, 0.7181], ["O", 0.4861, 0.6418, 0.6935], ["N", 0.7786, 0.7524, 0.7896], ["O", 0.6767, 0.7781, 0.8496], ["O", 0.2985, 0.134, 0.9641], ["Ga", 0.4257, 0.9646, 0.6747], ["O", 0.3743, 0.5382, 0.92], ["Si", 0.6546, 0.1584, 0.9521], ["N", 0.8433, 0.1646, 0.6424], ["O", 0.3462, 0.6729, 0.9642], ["O", 0.1879, 0.3522, 0.8094], ["Ga", 0.7897, 0.9805, 0.7296], ["N", 0.2892, 0.3439, 0.701], ["Ga", 0.8351, 0.1737, 0.8613], ["Ga", 0.1406, 0.4618, 0.7816], ["Ga", 0.6609, 0.4722, 0.6588], ["N", 0.324, 0.6322, 0.8506], ["O", 0.8104, 0.6428, 0.6409], ["Ga", 0.5302, 0.7295, 0.9361], ["O", 0.6665, 0.8359, 0.9656], ["N", 0.0114, 0.0345, 0.962], ["Ga", 0.5835, 0.7009, 0.7719], ["N", 0.2713, 0.2385, 0.9162], ["Ga", 0.868, 0.8644, 0.9437], ["O", 0.1038, 0.3091, 0.7553], ["Ga", 0.0162, 0.9705, 0.8805], ["Ga", 0.6684, 0.0093, 0.7976], ["Ga", 0.1972, 0.6219, 0.6682], ["Ga", 0.9493, 0.5341, 0.7148], ["Ga", 0.7423, 0.5979, 0.917], ["O", 0.0082, 0.4921, 0.9642], ["N", 0.5224, 0.5402, 0.8041], ["Ga", 0.8408, 0.8891, 0.825], ["O", 0.6607, 0.3046, 0.9649], ["Ga", 0.9957, 0.474, 0.8813], ["O", 0.7859, 0.3548, 0.735], ["Ga", 0.6462, 0.306, 0.8895], ["Ga", 0.6366, 0.2109, 0.7102], ["Ga", 0.9618, 0.8692, 0.7721], ["Ga", 0.0818, 0.3074, 0.7153], ["Ga", 0.4809, 0.1041, 0.8345], ["O", 0.2955, 0.0466, 0.6824], ["N", 0.3513, 0.1557, 0.8052], ["O", 0.2934, 0.8727, 0.8931], ["N", 0.0552, 0.454, 0.6925], ["Si", 0.1434, 0.9602, 0.6603], ["O", 0.8855, 0.636, 0.8885], ["O", 0.4949, 0.0015, 0.6383], ["O", 0.9083, 0.1428, 0.7052], ["N", 0.603, 0.029, 0.697], ["Si", 0.7014, 0.575, 0.8023], ["O", 0.3234, 0.1912, 0.6385], ["Ga", 0.4994, 0.6727, 0.8316], ["O", 0.0866, 0.6551, 0.7398], ["O", 0.047, 0.6285, 0.8491], ["Si", 0.9195, 0.6709, 0.8536], ["O", 0.1148, 0.8472, 0.7812], ["O", 0.1719, 0.8205, 0.9617], ["O", 0.7779, 0.8659, 0.6921], ["O", 0.9246, 0.9017, 0.7349], ["O", 0.1966, 0.363, 0.9611], ["O", 0.184, 0.1033, 0.8616], ["O", 0.311, 0.7859, 0.6933], ["O", 0.1772, 0.8528, 0.64], ["Ga", 0.507, 0.6739, 0.6546], ["Si", 0.3431, 0.3942, 0.9383], ["Ga", 0.9757, 0.3393, 0.6573], ["O", 0.6304, 0.1503, 0.9172], ["Ga", 0.3186, 0.3476, 0.6567], ["N", 0.5852, 0.3542, 0.6949], ["O", 0.8682, 0.0277, 0.8813], ["O", 0.0284, 0.03, 0.7976], ["O", 0.5987, 0.8281, 0.7415], ["N", 0.1384, 0.6042, 0.9093], ["Ga", 0.1731, 0.5358, 0.9447], ["Ga", 0.4919, 0.0051, 0.8915], ["Ga", 0.3735, 0.3407, 0.8146], ["O", 0.8353, 0.0724, 0.8236], ["O", 0.5265, 0.5236, 0.7411], ["O", 0.515, 0.0145, 0.9657], ["N", 0.46, 0.1752, 0.8734], ["O", 0.05, 0.3371, 0.8679], ["N", 0.717, 0.7561, 0.9166], ["N", 0.501, 0.4981, 0.6418], ["Ga", 0.4223, 0.0866, 0.7732], ["O", 0.0425, 0.006, 0.6404], ["O", 0.605, 0.4182, 0.9124], ["Ga", 0.3836, 0.2238, 0.7049], ["O", 0.6628, 0.8454, 0.6401], ["Ga", 0.7507, 0.0175, 0.6703], ["Ga", 0.3261, 0.7066, 0.8895], ["Ga", 0.1743, 0.9971, 0.8238], ["O", 0.4625, 0.1721, 0.7364], ["O", 0.8117, 0.0587, 0.7672], ["O", 0.0194, 0.5146, 0.6387]]}, "definitions": "The barrier for holes is the channel's valence edge less the insulator's, and that for electrons is the insulator's conduction edge less the channel's. By our own rule, the glass's valence edge passes over one filled level for every 20 anions, which in oxides usually puts it 0.2 to 0.7 eV under the highest, and with nitrogen can put it further. Its conduction edge passes over up to as many empty levels that are spread over fewer than ten atoms.", "run_times": ["r²SCAN and HSE06 on the channel's crystal (8 atoms): 8 s on 16 vCPUs (Intel Xeon).", "melt, quench and vibrations of the glass with PET-MAD, 6 runs (127 atoms): 2,746 to 3,170 s each on 4 vCPUs (AMD EPYC).", "r²SCAN relaxation of the glass in the DFT code, 6 runs (127 atoms): 212 to 664 s each on 16 vCPUs (Intel Xeon).", "levels of the glass in the DFT code, once with HSE06 and twice with dielectric-dependent PBE0, 6 runs (127 atoms): 625 to 911 s each on 16 vCPUs (Intel Xeon).", "melt and quench of the insulator on the channel with PET-MAD, 10 runs (298 atoms): 1,066 to 2,750 s each on 16 vCPUs (AMD EPYC, Intel Xeon).", "r²SCAN relaxation of the stack in the DFT code, 10 runs (394 atoms): 222 to 435 s each on 16 vCPUs (Intel Xeon)."]}